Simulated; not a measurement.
{"formula": "RbCuCrTeSeS", "space_group": "P2_1/m", "property": "magnetic ground state among collinear orders", "method": {"name": "r²SCAN", "program": "dft", "known_error": "On metals of V to Ni other than oxides and halides in our tests, it told rightly whether a magnet has a net moment or is an antiferromagnet in 82 of 96, made strong magnets' net moments 14% too large on average, and gave moments to 13 of 22 that have no magnetic order. Its competing phases and elements may have used any of our builds. Put on one zero, their energies agreed within 0.13 meV per atom in nine of ten, but about one magnetic run in fifty ended in another state."}, "notes": ["The moments are spins alone, and a site's is that within a sphere whose radius is about 0.4 of its atom's shortest bond.", "The values with spin–orbit coupling rest on a further run, with no atom moved and the spins started along c. All the others leave it out.", "The polarisation is averaged over about 0.1 eV.", "Moments that are too large can reverse the polarisation's sign, as they do in iron.", "In our tests r²SCAN made most magnetic metals' net moments too large, a few by over half. A weak moment can be several times too large, and even a large one may not be real.", "Without a U, r²SCAN can turn an insulating sulfide or selenide with moments into a metal, as r²SCAN did GaV₄S₈ in our tests, though most such metals had no gap in HSE06 either."], "caution": "Some of these results are doubtful; see the notes after them.", "structure": {"cell": {"a": 8.7, "b": 3.689, "c": 10.17, "beta": 114.92}, "sites": [["Rb", "2e", 0.232, 0.25, 0.2256], ["Cu", "2e", 0.0701, 0.25, 0.6026], ["Cr", "2e", 0.6612, 0.25, 0.1361], ["Te", "2e", 0.7457, 0.25, 0.4405], ["Se", "2e", 0.1307, 0.25, 0.8529], ["S", "2e", 0.5275, 0.25, 0.8788]], "relaxed_in": "r²SCAN", "starting_structure": "a calculated one from the Open Quantum Materials Database"}, "values": {"magnetic_order": "ferromagnetic", "kind_of_order_is_decided_in_this_method": false, "net_moment_μB_per_formula_unit": 2.6, "magnetisation_T": 0.2, "site_moments_μB": {"Cu": -0.08, "Cr": 2.76, "Te": -0.08, "Se": -0.09, "S": -0.12}, "spin_polarisation_at_fermi_level_percent": 38, "with_spin_orbit": {"sizes_of_spin_moments_μB": {"Cr": 2.76}, "net_spin_moment_μB_per_formula_unit": 2.65}, "without_it_on_the_same_k_points": {"sizes_of_spin_moments_μB": {"Cr": 2.76}, "net_spin_moment_μB_per_formula_unit": 2.65}, "list_of_orders": [{"order": "parallel spins", "energy_meV_per_magnetic_atom": 0}, {"order": "spins opposed in none of the Cr–Cr pairs at 3.52 Å, none at 7.50 Å and all at 7.73 Å", "energy_meV_per_magnetic_atom": 0.5}, {"order": "spins opposed in all of the Cr–Cr pairs at 3.52 Å, none at 7.50 Å and all at 7.73 Å", "energy_meV_per_magnetic_atom": 21}, {"order": "spins opposed in none of the Cr–Cr pairs at 3.52 Å, all at 7.50 Å and none at 7.73 Å", "energy_meV_per_magnetic_atom": 22}]}, "ground_state": {"method": "r²SCAN", "program": "dft", "energy_above_hull_meV_per_atom": 31}, "notes_on_the_results": {"notes": ["By their coarse meshes of k-points, the list's energies can be several meV off.", "The magnetic order is undecided, since the lowest states are too close to rank with confidence. One of them has opposed spins and no net moment, and the values are for another.", "This is the lowest state found from 11 collinear starts. The list's distances and energies, per Cr, are from rougher runs with fewer k-points, on the structure relaxed from parallel spins. With the two compared states relaxed and with the full k-points, the best other state lies 0.8 meV per Cr higher. The list leaves out further states, from +22 up."]}}